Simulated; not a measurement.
{"formula": "C30H28CuN8O6S2", "space_group": "P-1", "property": "refractive index and optical absorption", "method": {"name": "r²SCAN+rVV10 by independent particles, moved to HSE06's gap, without excitons, local fields, phonons or spin–orbit coupling", "program": "dft", "known_error": "We have no test on magnets, and in our tests on 54 other crystals with direct gaps over 1.2 eV, it missed the refractive index measured below the gap by 3% on average."}, "notes": ["In a magnet one shift for all transitions is crude, and those within an ion's own shell, which colour many such crystals, are missing. Local fields would lower the index and the absorption most for light polarised perpendicular to its layers. In our tests on four layered semiconductors, that index less the one within the layers was 0.2 to 0.6 too high, so a large birefringence may be half the real one, and a small one many times too small or of the wrong sign.", "The onsets share the error of HSE06's gap. In our tests on nine magnetic oxides of copper, HSE06's gap was always wider than the measured one, by 1.4 eV on average.", "Coordinates of k are in the reciprocal axes of the conventional cell.", "The remaining notes are on the crystal's structure and ground state.", "Without a U, the gap in r²SCAN+rVV10 of a compound with moments on an open d shell can be several times too narrow.", "r²SCAN+rVV10 can choose the wrong magnetic order, or give one to a crystal that really has none."], "caution": "The crystal's structure or ground state is in some doubt; see the notes after the results.", "structure": {"cell": {"a": 7.052, "b": 9.852, "c": 12.492, "alpha": 101.95, "beta": 106.86, "gamma": 106.79}, "sites": [["Cu", "1a", 0, 0, 0], ["C", "2i", 0.0098, 0.9836, 0.2335], ["C", "2i", 0.0237, 0.3352, 0.5238], ["C", "2i", 0.0128, 0.6548, 0.1295], ["C", "2i", 0.0373, 0.5014, 0.9487], ["C", "2i", 0.071, 0.0528, 0.683], ["C", "2i", 0.0761, 0.7057, 0.7173], ["C", "2i", 0.1357, 0.3561, 0.3612], ["C", "2i", 0.1854, 0.3757, 0.4812], ["C", "2i", 0.1862, 0.729, 0.5566], ["C", "2i", 0.2398, 0.7507, 0.6767], ["C", "2i", 0.2903, 0.106, 0.7118], ["C", "2i", 0.3283, 0.0814, 0.9028], ["C", "2i", 0.3435, 0.3121, 0.1403], ["C", "2i", 0.3405, 0.8318, 0.1316], ["C", "2i", 0.4219, 0.1178, 0.8237], ["O", "2i", 0.2468, 0.8726, 0.0516], ["O", "2i", 0.3205, 0.7129, 0.4089], ["O", "2i", 0.47, 0.1304, 0.4181], ["N", "2i", 0.118, 0.0339, 0.8753], ["N", "2i", 0.2236, 0.1876, 0.1125], ["N", "2i", 0.2414, 0.7406, 0.1808], ["N", "2i", 0.3571, 0.7737, 0.5131], ["H", "2i", 0.0393, 0.9622, 0.4035], ["H", "2i", 0.0375, 0.4386, 0.1037], ["H", "2i", 0.0459, 0.3509, 0.7991], ["H", "2i", 0.0586, 0.3533, 0.617], ["H", "2i", 0.0629, 0.2854, 0.922], ["H", "2i", 0.1139, 0.7207, 0.8105], ["H", "2i", 0.1793, 0.0274, 0.2525], ["H", "2i", 0.2103, 0.5605, 0.9808], ["H", "2i", 0.2624, 0.3898, 0.3284], ["H", "2i", 0.35, 0.4235, 0.5428], ["H", "2i", 0.3299, 0.7018, 0.2368], ["H", "2i", 0.3572, 0.1341, 0.6474], ["H", "2i", 0.4058, 0.7996, 0.7356], ["H", "2i", 0.4254, 0.0918, 0.9909], ["S", "2i", 0.4884, 0.5182, 0.8176]], "relaxed_in": "r²SCAN+rVV10", "starting_structure": "a measured one from the Crystallography Open Database"}, "values": {"refractive_index_at_long_wavelengths": 1.81, "electronic_permittivity": 3.27, "refractive_index_at_589_nm": 1.87, "refractive_index_at_589_nm_by_polarisation": {"at 24° from b": 1.65, "nearly perpendicular to the ab plane": 1.89, "at 40° from a": 2.06}, "birefringence_at_long_wavelengths": 0.347, "birefringence_at_589_nm": 0.403, "abbe_number": null, "onset_of_direct_absorption_at_1_per_μm_eV": 2.89, "onset_above_band_gap_eV": 0.2, "onset_of_direct_absorption_at_10_per_μm_eV": 4.17, "direct_absorption_at_589_nm_per_μm": 0, "efficiency_of_an_ideal_solar_cell_0.5_μm_thick_by_direct_absorption_percent": 4.8}, "ground_state": {"method": "r²SCAN+rVV10", "program": "dft", "energy_above_hull_meV_per_atom": 301, "magnetic_order": "ferromagnetic", "kind_of_order_is_decided_in_this_method": false}, "notes_on_the_results": {"notes": ["Every transition is moved up by 1.02 eV, which makes the least direct gap 2.70 eV, as in HSE06. That is also its band gap.", "The transition across r²SCAN+rVV10's least direct gap, at the zone-boundary point k = (0, 0.5, 0), is forbidden or nearly so: its Kane energy 2|p|²/m is under 0.01 eV. The first transition at that point whose mean Kane energy is 1 eV or more lies 2.47 eV higher.", "The polarisations' onsets lie close together: their spread, from where one reaches 1 per μm to where all do, is 0.06 eV.", "Up to 10 eV, the mean ε₂, smoothed by 0.1 eV, has 5 peaks, of which the lowest in energy and the most prominent are 0.67 at 3.1 eV, 2.0 at 4.4 eV, 3.5 at 5.8 eV and 5.3 at 6.6 eV.", "The mean index rises by 0.0651 from 656 to 486 nm, for an Abbe number of 13.4, which doesn't count, since the crystal absorbs at or near those wavelengths.", "Sunlight (AM1.5G) offers 4.0 mA/cm² above the band gap of 2.70 eV, of which a film 500 nm thick on a mirror, with no reflection at its front, absorbs 2.2. With only the radiative loss of a perfect absorber with that gap, a film's efficiency would be 4.8%.", "The remaining notes are on the crystal's structure and ground state.", "The crystal's relaxation moved far from the starting structure.", "Its volume ends 7% smaller than in the measured structure from which it began. The calculation leaves out thermal and zero-point expansion.", "The magnetic order is undecided, since the lowest states are too close to rank with confidence. The spins lie 7.1 Å or more apart and hardly couple, so they would be paramagnetic at all but the lowest temperatures."]}, "run_times": {"this_property": ["HSE06 single point with band energies (75 atoms, 12 k-points, bands at 7 k-points, spin-polarised): 83 s on 32 vCPUs (Intel Xeon).", "r²SCAN+rVV10 single point with independent-particle optics (75 atoms, 64 k-points, 310 bands, k·p interpolation between the k-points, spin-polarised): 4.2 min on 16 vCPUs (AMD EPYC).", "r²SCAN+rVV10 single point with independent-particle optics (75 atoms, 64 k-points, 1 k-point for the optics, 97 empty bands, spin-polarised): 3.5 min on 16 vCPUs (AMD EPYC).", "Together these used 2.8 vCPU-hours."]}}